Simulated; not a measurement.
{"formula": "ErMn2O5", "space_group": "Pbam", "property": "magnetic ordering temperature, exchange couplings and magnons", "method": {"name": "r²SCAN+U (U = 1.7 eV on Mn) fit to collinear orders' energies, with a classical Monte Carlo", "program": "Our DFT code and UppASD 6.0.2", "known_error": "On oxides and fluorides with a U it was mostly too low, and came within a quarter of the measured ordering temperature for 7 of 9 in our first test but only 1 of 11 in a second, where it gave 0.1 to 2 times the measured one, and it was far too high for a ferromagnetic iodide."}, "notes": ["These values belong to the calculated collinear order, which may well not be the real one, and another order would have others.", "The couplings are from the energies of collinear orders, with the relaxed crystal held. 24 runs were made, in cells of up to 64 atoms. The k-meshes have 12 to 24 points.", "The Curie–Weiss temperature is much rougher than an ordering temperature, and can have the wrong sign where couplings compete.", "A coupling's neighbours are the number of such pairs that an atom of its first site has, on average.", "With a U the couplings and magnons may still be too strong. Classical spins order too low, which can hide that in the temperature.", "An element's sites are numbered as they come in the structure.", "The remaining notes are on the crystal's structure and ground state.", "Er is calculated as trivalent, with its 4f electrons held in the core, so their moment and levels are left out. Its PAW file is pslibrary's, regenerated with an added f projector that was set by agreement with VASP.", "In our tests on oxides, the gap in r²SCAN with a U missed measured ones by 0.5 eV on average, and was about as often too wide as too narrow.", "r²SCAN+U can choose the wrong magnetic order, or give one to a crystal that really has none."], "caution": "Some of these results are doubtful; see the notes after them.", "values": {"neel_temperature_without_4f_moments_K": null, "mean_field_temperature_without_4f_moments_K": null, "curie_weiss_temperature_without_4f_moments_K": 19, "model_keeps_the_order": null, "magnon_bandwidth_meV": null, "mean_spins_with_what_they_induce_μB": {"Mn1": 3.0, "Mn2": 4.0}, "chief_couplings": [{"pair": "Mn1–Mn1", "distance_Å": 2.79, "neighbours": 1, "spins": "parallel", "J_meV": 3.8}, {"pair": "Mn1–Mn1", "distance_Å": 2.88, "neighbours": 1, "spins": "parallel", "J_meV": 6.3}, {"pair": "Mn1–Mn1", "distance_Å": 5.67, "neighbours": 2, "spins": "parallel", "J_meV": -1.3}, {"pair": "Mn2–Mn2", "distance_Å": 2.84, "neighbours": 1, "spins": "opposed", "J_meV": -13.5}, {"pair": "Mn1–Mn2", "distance_Å": 3.32, "neighbours": 2, "spins": "parallel", "J_meV": 7.5}, {"pair": "Mn1–Mn2", "distance_Å": 3.52, "neighbours": 2, "spins": "half opposed", "J_meV": -1.4}, {"pair": "Mn1–Mn2", "distance_Å": 5.36, "neighbours": 2, "spins": "half opposed", "J_meV": -0.37}]}, "structure": {"cell": {"a": 7.182, "b": 8.44, "c": 5.674}, "sites": [["Er", "4g", 0.1361, 0.3291, 0], ["Mn", "4e", 0, 0, 0.2538], ["Mn", "4h", 0.0862, 0.6514, 0.5], ["O", "4f", 0, 0.5, 0.2692], ["O", "4g", 0.1642, 0.0573, 0], ["O", "4h", 0.1509, 0.0693, 0.5], ["O", "8i", 0.1078, 0.7939, 0.2405]], "relaxed_in": "r²SCAN+U (U = 1.7 eV on Mn)", "starting_structure": "a measured one from the Crystallography Open Database"}, "measured": ["The measured magnetic order of its Mn atoms is antiferromagnetic, doubling the 7.2 Å axis, quadrupling the 5.7 Å one, at 25 K, by neutron diffraction, on a single crystal (Roessli et al., arXiv:0808.3834, 2008).", "The measured Néel temperature of its Mn atoms is 44 K, by neutron diffraction, on a single crystal (quoted by Roessli et al., arXiv:0808.3834, 2008).", "A real order can be non-collinear, or repeat over a longer distance than any of the few arrangements that are calculated."], "ground_state": {"method": "r²SCAN+U", "program": "our DFT code", "energy_above_hull_meV_per_atom": 0, "magnetic_order_without_4f_moments": "antiferromagnetic"}, "notes_on_the_results": {"notes": ["They are fitted to E = −Σ J e·e over pairs of unit vectors, so a positive J favours parallel spins. There are 16 couplings, out to 6.1 Å, which take in those of longer bonds. Of the couplings, 9 are too small to tell from none, and taken as none. The fit misses the energies by 0.40 meV per spin, where those energies span 24 meV per spin. With only 7 of the couplings it misses by 0.74, so the others may be standing in for something else, and the results are rough. The 4f spins of Er are left out, since those electrons are held in the core. So these results are for the other spins alone. In the real crystal the 4f spins couple to those, which can change the order, its temperature and its magnons, most where the other spins' own couplings are weak.", "All of one atom's couplings add up to: Mn1 +22.4, Mn2 +28.5 meV. In such a sum each counts as positive where it favours this order. In the model, parallel spins lie 8.5 meV per spin above this order, with the structure held.", "Cooled in UppASD, the model ends in a spiral or canted state, 0.20 meV per spin below this order. That gain is 1.6% of the cooled state's energy. In that state the Mn1–Mn2 pairs at 3.52 Å that are parallel in this order have a mean cosine of −0.23, and the Mn1–Mn2 pairs at 3.52 Å that are opposed in this order have a mean cosine of −0.23. The gain is under twice what the fit misses its own energies by, so it doesn't show which state is really lower.", "In a classical Monte Carlo (UppASD) the cooled state orders at 31 K, against 101 K in mean field. Since that state isn't the collinear order that was calculated, neither of its temperatures is given as a value.", "With the same couplings, quantum spins that all had one S would have mean-field and Curie–Weiss temperatures (S + 1)/S times as large as these classical ones. But the model's moments differ in size, and if the real spins do too, no such factor holds."]}, "run_times": {"this_property": ["Our DFT code, r²SCAN+U single point, 21 runs (spin-polarised): from 20 s (32 atoms, 24 k-points) to 66 s (64 atoms, 12 k-points) on 16 vCPUs (AMD EPYC), summing to 14 min.", "Our DFT code, r²SCAN+U single point, 3 runs (32 atoms, 24 k-points, spin-polarised): 46 to 55 s each on 4 vCPUs (AMD EPYC), summing to 2.5 min.", "UppASD, classical Heisenberg Monte Carlo temperature scan with the model's ground state (16 spins and 68 couplings per cell, supercells of some thousands of spins): 41 s on 16 vCPUs (AMD EPYC).", "Together these used 4.0 vCPU-hours."]}}